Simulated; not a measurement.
{"material": "amorphous Al₂Mg₂O₅ on Si", "family": "amorphous insulators on silicon, germanium and other cubic channels", "design": {"channel": "Si", "host": "Al", "guest": "Mg", "share": 0.5, "nitrogen": 0}, "what": "one periodic stack of amorphous Al₂Mg₂O₅ and Si(001), with two interfaces", "formula": "Al32Mg32O96Si88", "method": "A stack is periodic, with two abrupt interfaces on Si(001), and has no native oxide, interlayer, hydrogen or fixed charge. The insulator has just enough extra anions to take the electrons of the faces' cut bonds. The insulator was melted and quenched between the faces by the learned potential PET-MAD, with every mass set to 25 u, under restraints that keep the channel whole, its back bonds free of anions, the anions apart and the film unpolarised. Then r²SCAN relaxed it for up to about eight steps at one k-point, with the channel's inner planes held, and lined up the two sides by the potentials at their atoms. The insulator's edges are medians over 6 cells of the glass alone, which PET-MAD quenched and r²SCAN relaxed. They are from PBE0 with 1/ε∞ of exact exchange, in one snapshot of PET-MAD's zero-point and 300 K vibrations. The channel's edges are HSE06's at r²SCAN's lattice, with the valence edge raised as spin–orbit coupling raises r²SCAN's. The code is our DFT code, but for the channel's lattice and spin–orbit shift and the glass's ε∞, which are VASP's.", "check_against_measurements": {"summary": "This method failed its check, against internal photoemission from one group on 12 channels and photoemission from seven groups on silicon. Between channels, a change in the insulator's conduction edge over the channel's valence edge was 0.68 eV off (root mean square), where 0.5 was allowed and predicting no change gives 0.70. A change of insulator was 0.69 eV off for electrons, against 0.64, and 0.87 for holes, against 0.92. Without silica, both were about twice as far off as predicting no change. Against internal photoemission, the conduction edges of insulators other than silica lay 0.5 eV too low on silicon, on average, and 0.5 eV too high on germanium. Barriers for holes were 0.7 eV too high on average, and Al₂O₃'s and HfO₂'s on silicon 0.9 to 2.3 eV too high. Nine of the alloy channels weren't compared, SiGe among them. The channel's gap, which the barrier for electrons subtracts, is unchecked, as are the density, the permittivity and the bonds.", "properties": {}}, "caveats": ["The potential feels no long-range field, and it sets where the ions near the interface end up, and so the interface's dipole. Melting eight pairs again in r²SCAN moved their mean barriers by up to 0.7 eV, and the standard errors leave that out.", "A stack has a gap if r²SCAN gives it over 0.3 eV at its one k-point. The others are averaged in, and the mean is unsound if they are the majority.", "By our own rule, a cell is partly crystallised if its cations' strongest Bragg peak is over half a perfect crystal's. Glassy ones have 0.15 to 0.4 of it, and some lie between.", "The hybrid's gaps of these glasses can miss those of real films by about 2 eV either way. Silica's is 9.9 eV against a measured 8.9 (Afanas'ev and Stesmans, 2000)."], "against_photoemission": "This very pair wasn't compared. In the check's Al₂O₃ on Si, the insulator's conduction edge over the channel's valence edge is 1.37 eV below the median of 4 series of measurements (whose values span 0.6 eV), and the barrier for holes is 1.87 eV above the median of 6 series of measurements (whose values span 1.0 eV). In the check's Al₂Hf₂O₇ on Si, the insulator's conduction edge over the channel's valence edge is 0.76 eV below one group's measured value, and the barrier for holes is 1.77 eV above one group's measured value. In the check's AlLaO₃ on Si, the insulator's conduction edge over the channel's valence edge is within 0.1 eV of one group's measured value, and the barrier for holes is 0.36 eV above what follows from that group's gap of the insulator. In the check's MgO on Si, the insulator's conduction edge over the channel's valence edge is 0.80 eV below one group's measured value, and the barrier for holes is 0.31 eV above what follows from that group's gap of the insulator. This design may miss by another amount.", "this_stack": {"electron_barrier_ev": 1.686, "hole_barrier_ev": 3.79, "r2scan_gap_at_one_k_point_ev": 1.223}, "mean_of_all_stacks": {"electron_barrier_ev": 1.534, "hole_barrier_ev": 3.94, "percent_with_a_gap": 100.0}, "partly_crystallised": false, "strongest_bragg_peak_of_the_cations": 0.192, "mean_atom_of_the_channel_faces": {"bonds_to_insulator_anions": 2.0, "bonds_to_insulator_cations": 0.125, "bonds_along_the_face": 0.0, "share_with_under_four_bonds": 0.0}, "largest_force_left_ev_angstrom": 0.083, "quench_ps": 14.7, "structure_from_learned_potential": {"lattice_angstrom": [[10.88, 0.0, 0.0], [0.0, 10.88, 0.0], [0.0, 0.0, 31.538]], "sites_fractional": [["Si", 0.0214, 0.028, 0.4335], ["Si", 0.2273, 0.2362, 0.4281], ["Si", 0.9696, 0.48, 0.4361], ["Si", 0.2775, 0.7778, 0.4281], ["Si", 0.4875, 0.9805, 0.437], ["Si", 0.7693, 0.2689, 0.4272], ["Si", 0.5189, 0.5163, 0.4334], ["Si", 0.728, 0.7238, 0.4292], ["Si", 0.1168, 0.3799, 0.389], ["Si", 0.3788, 0.1241, 0.3916], ["Si", 0.1288, 0.8844, 0.3892], ["Si", 0.3774, 0.6242, 0.3889], ["Si", 0.6246, 0.3785, 0.3878], ["Si", 0.882, 0.1285, 0.3872], ["Si", 0.6283, 0.8793, 0.3907], ["Si", 0.8764, 0.6223, 0.3888], ["Si", 0.002, 0.2531, 0.3438], ["Si", 0.254, 0.0038, 0.3452], ["Si", 0.0024, 0.7527, 0.3469], ["Si", 0.2489, 0.5013, 0.3462], ["Si", 0.5002, 0.25, 0.3464], ["Si", 0.7524, 0.0018, 0.3462], ["Si", 0.502, 0.7523, 0.3458], ["Si", 0.7505, 0.5012, 0.3444], ["Si", 0.125, 0.125, 0.3018], ["Si", 0.375, 0.375, 0.3018], ["Si", 0.125, 0.625, 0.3018], ["Si", 0.375, 0.875, 0.3018], ["Si", 0.625, 0.125, 0.3018], ["Si", 0.875, 0.375, 0.3018], ["Si", 0.625, 0.625, 0.3018], ["Si", 0.875, 0.875, 0.3018], ["Si", 0.0, 0.0, 0.2587], ["Si", 0.25, 0.25, 0.2587], ["Si", 0.0, 0.5, 0.2587], ["Si", 0.25, 0.75, 0.2587], ["Si", 0.5, 0.0, 0.2587], ["Si", 0.75, 0.25, 0.2587], ["Si", 0.5, 0.5, 0.2587], ["Si", 0.75, 0.75, 0.2587], ["Si", 0.125, 0.375, 0.2156], ["Si", 0.375, 0.125, 0.2156], ["Si", 0.125, 0.875, 0.2156], ["Si", 0.375, 0.625, 0.2156], ["Si", 0.625, 0.375, 0.2156], ["Si", 0.875, 0.125, 0.2156], ["Si", 0.625, 0.875, 0.2156], ["Si", 0.875, 0.625, 0.2156], ["Si", 0.0, 0.25, 0.1725], ["Si", 0.25, 0.0, 0.1725], ["Si", 0.0, 0.75, 0.1725], ["Si", 0.25, 0.5, 0.1725], ["Si", 0.5, 0.25, 0.1725], ["Si", 0.75, 0.0, 0.1725], ["Si", 0.5, 0.75, 0.1725], ["Si", 0.75, 0.5, 0.1725], ["Si", 0.125, 0.125, 0.1294], ["Si", 0.375, 0.375, 0.1294], ["Si", 0.125, 0.625, 0.1294], ["Si", 0.375, 0.875, 0.1294], ["Si", 0.625, 0.125, 0.1294], ["Si", 0.875, 0.375, 0.1294], ["Si", 0.625, 0.625, 0.1294], ["Si", 0.875, 0.875, 0.1294], ["Si", 0.0071, 0.9952, 0.0865], ["Si", 0.2484, 0.2488, 0.0852], ["Si", 0.9999, 0.5003, 0.0859], ["Si", 0.2578, 0.7407, 0.0869], ["Si", 0.4988, 0.0078, 0.0847], ["Si", 0.752, 0.2447, 0.0851], ["Si", 0.5045, 0.4981, 0.086], ["Si", 0.7475, 0.7518, 0.0846], ["Si", 0.1313, 0.3818, 0.0425], ["Si", 0.3672, 0.1256, 0.0389], ["Si", 0.1293, 0.8594, 0.0453], ["Si", 0.3919, 0.6299, 0.0416], ["Si", 0.6159, 0.3619, 0.0422], ["Si", 0.8932, 0.1286, 0.043], ["Si", 0.6316, 0.8913, 0.0414], ["Si", 0.8678, 0.6165, 0.0419], ["Si", 0.9907, 0.2777, 0.9986], ["Si", 0.2568, 0.9723, 0.0007], ["Si", 0.9898, 0.7494, 0.0017], ["Si", 0.2797, 0.4878, 0.0016], ["Si", 0.4714, 0.2685, 0.9934], ["Si", 0.7987, 0.9829, 0.0004], ["Si", 0.4878, 0.7895, 0.9989], ["Si", 0.7521, 0.4727, 0.0012], ["Al", 0.3122, 0.4688, 0.8649], ["O", 0.794, 0.7571, 0.7135], ["O", 0.202, 0.3959, 0.7408], ["Mg", 0.6004, 0.2661, 0.6385], ["Mg", 0.1507, 0.0153, 0.672], ["Al", 0.0608, 0.3543, 0.5841], ["O", 0.0526, 0.7281, 0.5357], ["O", 0.4711, 0.4515, 0.8691], ["Mg", 0.9348, 0.0684, 0.5315], ["O", 0.2055, 0.3887, 0.6154], ["Mg", 0.4483, 0.2825, 0.8917], ["O", 0.361, 0.6216, 0.6138], ["O", 0.563, 0.6776, 0.7909], ["O", 0.458, 0.0456, 0.6864], ["Mg", 0.5661, 0.5943, 0.8477], ["O", 0.7026, 0.1915, 0.4639], ["Mg", 0.7094, 0.9634, 0.5875], ["O", 0.5785, 0.1641, 0.7562], ["Mg", 0.1446, 0.2369, 0.5113], ["O", 0.4674, 0.3958, 0.7597], ["O", 0.6203, 0.6253, 0.4395], ["O", 0.2562, 0.0072, 0.6218], ["O", 0.1602, 0.2026, 0.686], ["Al", 0.1684, 0.9468, 0.9103], ["O", 0.0049, 0.5161, 0.5837], ["O", 0.7855, 0.2431, 0.9037], ["Al", 0.5218, 0.838, 0.7867], ["O", 0.7085, 0.4834, 0.9519], ["O", 0.1453, 0.4019, 0.535], ["Mg", 0.1349, 0.6213, 0.8238], ["O", 0.8864, 0.8599, 0.9913], ["Mg", 0.0874, 0.3637, 0.8993], ["O", 0.7712, 0.7575, 0.4776], ["O", 0.2652, 0.3215, 0.8833], ["Mg", 0.4913, 0.7545, 0.6026], ["O", 0.8099, 0.8198, 0.5544], ["Al", 0.6375, 0.1308, 0.5086], ["Al", 0.9988, 0.2178, 0.6683], ["O", 0.9629, 0.9742, 0.4774], ["O", 0.9556, 0.3045, 0.626], ["O", 0.6821, 0.3615, 0.5933], ["O", 0.04, 0.5143, 0.6841], ["O", 0.7046, 0.3457, 0.7008], ["Al", 0.0231, 0.84, 0.8386], ["Al", 0.42, 0.0137, 0.6316], ["Al", 0.6967, 0.7207, 0.5285], ["O", 0.3732, 0.3804, 0.9824], ["O", 0.2156, 0.7274, 0.4706], ["Al", 0.8535, 0.6144, 0.8796], ["Al", 0.2088, 0.0082, 0.5689], ["O", 0.4387, 0.9419, 0.8197], ["O", 0.9516, 0.8635, 0.7888], ["Mg", 0.8902, 0.848, 0.9265], ["O", 0.7665, 0.741, 0.9023], ["Mg", 0.2253, 0.1709, 0.8446], ["O", 0.0409, 0.2049, 0.8661], ["O", 0.1151, 0.1946, 0.7852], ["O", 0.6097, 0.9635, 0.8957], ["O", 0.5718, 0.1746, 0.8484], ["O", 0.1775, 0.8048, 0.8242], ["Al", 0.815, 0.02, 0.6656], ["Mg", 0.9454, 0.127, 0.9117], ["O", 0.2272, 0.8897, 0.705], ["O", 0.2697, 0.1458, 0.5467], ["Al", 0.4638, 0.9112, 0.5333], ["O", 0.8239, 0.5478, 0.7563], ["Mg", 0.3354, 0.8485, 0.8593], ["O", 0.4958, 0.7419, 0.8729], ["O", 0.4686, 0.3798, 0.6682], ["O", 0.0266, 0.2506, 0.9496], ["Mg", 0.8647, 0.4524, 0.7013], ["Al", 0.1079, 0.2652, 0.7365], ["O", 0.0079, 0.9371, 0.8882], ["Al", 0.2928, 0.5003, 0.5858], ["O", 0.2727, 0.3021, 0.4708], ["O", 0.8038, 0.0291, 0.9502], ["Mg", 0.8136, 0.9724, 0.778], ["O", 0.9519, 0.2826, 0.7179], ["O", 0.2449, 0.5975, 0.5406], ["O", 0.18, 0.5529, 0.8819], ["O", 0.5296, 0.0055, 0.4899], ["O", 0.2975, 0.605, 0.6997], ["O", 0.3969, 0.3995, 0.5596], ["O", 0.5226, 0.2192, 0.9473], ["O", 0.7567, 0.0886, 0.5437], ["Mg", 0.3149, 0.4471, 0.5028], ["O", 0.4116, 0.8371, 0.6529], ["Mg", 0.6794, 0.6581, 0.7454], ["Al", 0.0716, 0.5546, 0.5323], ["Al", 0.1589, 0.6586, 0.9251], ["O", 0.6638, 0.9269, 0.8063], ["O", 0.2611, 0.0214, 0.8749], ["Al", 0.5859, 0.0404, 0.7226], ["O", 0.7525, 0.0463, 0.7169], ["O", 0.8473, 0.1408, 0.8007], ["O", 0.1004, 0.6491, 0.7584], ["O", 0.3733, 0.787, 0.757], ["O", 0.8655, 0.3671, 0.9872], ["O", 0.6234, 0.6729, 0.6331], ["Al", 0.7962, 0.4606, 0.8024], ["Mg", 0.4221, 0.6136, 0.755], ["O", 0.3832, 0.8751, 0.4464], ["O", 0.5666, 0.7565, 0.9581], ["O", 0.2108, 0.5587, 0.9643], ["O", 0.2262, 0.7959, 0.9102], ["Mg", 0.7452, 0.2372, 0.8426], ["O", 0.0098, 0.5414, 0.4803], ["Mg", 0.1964, 0.8132, 0.7623], ["O", 0.4803, 0.4728, 0.4803], ["O", 0.4319, 0.1838, 0.6162], ["Al", 0.6085, 0.7992, 0.9065], ["O", 0.2899, 0.5143, 0.8094], ["O", 0.9764, 0.689, 0.8533], ["Mg", 0.4571, 0.5722, 0.6629], ["O", 0.6893, 0.5686, 0.5431], ["O", 0.3733, 0.8831, 0.987], ["Mg", 0.7609, 0.2251, 0.7466], ["O", 0.6808, 0.3435, 0.7971], ["O", 0.8435, 0.5957, 0.6457], ["Mg", 0.6584, 0.1147, 0.925], ["Al", 0.318, 0.3793, 0.7803], ["Al", 0.2122, 0.751, 0.5245], ["O", 0.02, 0.7181, 0.9513], ["O", 0.9263, 0.4796, 0.9042], ["Al", 0.3984, 0.8798, 0.7083], ["Al", 0.5276, 0.2628, 0.7964], ["Al", 0.8206, 0.3847, 0.9291], ["O", 0.0782, 0.7296, 0.631], ["O", 0.7304, 0.1179, 0.6311], ["O", 0.3637, 0.25, 0.8088], ["Mg", 0.9733, 0.8223, 0.5895], ["O", 0.5345, 0.2297, 0.5315], ["O", 0.7996, 0.8787, 0.6373], ["O", 0.5543, 0.8861, 0.7321], ["Mg", 0.8154, 0.2361, 0.5881], ["O", 0.8686, 0.3701, 0.4463], ["O", 0.054, 0.9697, 0.5645], ["Al", 0.5606, 0.4094, 0.7137], ["O", 0.1683, 0.0095, 0.9614], ["O", 0.5127, 0.9595, 0.5859], ["O", 0.2989, 0.8833, 0.5414], ["Al", 0.4026, 0.2327, 0.5631], ["O", 0.1211, 0.1375, 0.4511], ["Al", 0.0039, 0.5871, 0.6355], ["Al", 0.9818, 0.2245, 0.8152], ["Al", 0.7568, 0.7328, 0.6601], ["Mg", 0.7236, 0.5349, 0.6023], ["Mg", 0.9273, 0.7089, 0.7537], ["Mg", 0.5805, 0.4189, 0.5372], ["Mg", 0.9257, 0.8125, 0.5021], ["Al", 0.1593, 0.5463, 0.7197], ["O", 0.9244, 0.3734, 0.8145], ["Mg", 0.2492, 0.7404, 0.6548], ["O", 0.7445, 0.5482, 0.8454], ["O", 0.9726, 0.0588, 0.6659], ["O", 0.5446, 0.7747, 0.5374], ["O", 0.9912, 0.2298, 0.5503], ["Al", 0.5688, 0.006, 0.8432], ["O", 0.5595, 0.5713, 0.7128], ["Mg", 0.3133, 0.2882, 0.6538]]}, "structure_after_r2scan": {"lattice_angstrom": [[10.88, 0.0, 0.0], [0.0, 10.88, 0.0], [0.0, 0.0, 31.538]], "sites_fractional": [["Si", 0.0192, 0.0248, 0.4325], ["Si", 0.2248, 0.233, 0.4278], ["Si", 0.9678, 0.4765, 0.4355], ["Si", 0.274, 0.7754, 0.4276], ["Si", 0.4842, 0.9757, 0.4363], ["Si", 0.7681, 0.2662, 0.427], ["Si", 0.5161, 0.5138, 0.4326], ["Si", 0.7244, 0.7204, 0.4288], ["Si", 0.116, 0.3776, 0.3889], ["Si", 0.3782, 0.1228, 0.392], ["Si", 0.1269, 0.8826, 0.3887], ["Si", 0.3746, 0.6221, 0.3889], ["Si", 0.6234, 0.3762, 0.3881], ["Si", 0.8797, 0.126, 0.3871], ["Si", 0.627, 0.8773, 0.3905], ["Si", 0.8752, 0.6205, 0.389], ["Si", 0.0004, 0.2512, 0.3436], ["Si", 0.2533, 0.0028, 0.345], ["Si", 0.0007, 0.7508, 0.3465], ["Si", 0.2474, 0.4996, 0.3458], ["Si", 0.4994, 0.2488, 0.3461], ["Si", 0.7508, 0.0003, 0.3457], ["Si", 0.5003, 0.7505, 0.3457], ["Si", 0.749, 0.4997, 0.3444], ["Si", 0.125, 0.125, 0.3018], ["Si", 0.375, 0.375, 0.3018], ["Si", 0.125, 0.625, 0.3018], ["Si", 0.375, 0.875, 0.3018], ["Si", 0.625, 0.125, 0.3018], ["Si", 0.875, 0.375, 0.3018], ["Si", 0.625, 0.625, 0.3018], ["Si", 0.875, 0.875, 0.3018], ["Si", 0.0, 0.0, 0.2587], ["Si", 0.25, 0.25, 0.2587], ["Si", 0.0, 0.5, 0.2587], ["Si", 0.25, 0.75, 0.2587], ["Si", 0.5, 0.0, 0.2587], ["Si", 0.75, 0.25, 0.2587], ["Si", 0.5, 0.5, 0.2587], ["Si", 0.75, 0.75, 0.2587], ["Si", 0.125, 0.375, 0.2156], ["Si", 0.375, 0.125, 0.2156], ["Si", 0.125, 0.875, 0.2156], ["Si", 0.375, 0.625, 0.2156], ["Si", 0.625, 0.375, 0.2156], ["Si", 0.875, 0.125, 0.2156], ["Si", 0.625, 0.875, 0.2156], ["Si", 0.875, 0.625, 0.2156], ["Si", 0.0, 0.25, 0.1725], ["Si", 0.25, 0.0, 0.1725], ["Si", 0.0, 0.75, 0.1725], ["Si", 0.25, 0.5, 0.1725], ["Si", 0.5, 0.25, 0.1725], ["Si", 0.75, 0.0, 0.1725], ["Si", 0.5, 0.75, 0.1725], ["Si", 0.75, 0.5, 0.1725], ["Si", 0.125, 0.125, 0.1294], ["Si", 0.375, 0.375, 0.1294], ["Si", 0.125, 0.625, 0.1294], ["Si", 0.375, 0.875, 0.1294], ["Si", 0.625, 0.125, 0.1294], ["Si", 0.875, 0.375, 0.1294], ["Si", 0.625, 0.625, 0.1294], ["Si", 0.875, 0.875, 0.1294], ["Si", 0.006, 0.9956, 0.0867], ["Si", 0.2479, 0.2496, 0.0853], ["Si", 0.999, 0.5005, 0.086], ["Si", 0.2569, 0.7414, 0.0869], ["Si", 0.4982, 0.0079, 0.0847], ["Si", 0.7512, 0.2456, 0.0855], ["Si", 0.5028, 0.4992, 0.0861], ["Si", 0.7472, 0.7527, 0.0848], ["Si", 0.1297, 0.3825, 0.0424], ["Si", 0.3656, 0.1253, 0.0389], ["Si", 0.1274, 0.8601, 0.0454], ["Si", 0.3906, 0.631, 0.0415], ["Si", 0.6144, 0.3619, 0.0428], ["Si", 0.8914, 0.1291, 0.0432], ["Si", 0.6305, 0.891, 0.0414], ["Si", 0.8664, 0.617, 0.0421], ["Si", 0.9876, 0.2784, 0.9989], ["Si", 0.2549, 0.9715, 0.0008], ["Si", 0.9872, 0.7505, 0.0021], ["Si", 0.2782, 0.4892, 0.0018], ["Si", 0.4693, 0.2694, 0.9942], ["Si", 0.7966, 0.9836, 0.0006], ["Si", 0.4864, 0.7902, 0.9989], ["Si", 0.7504, 0.4725, 0.002], ["Al", 0.305, 0.4684, 0.8646], ["O", 0.7871, 0.7523, 0.7125], ["O", 0.1933, 0.3923, 0.7409], ["Mg", 0.592, 0.2608, 0.637], ["Mg", 0.1419, 0.0097, 0.6709], ["Al", 0.0545, 0.3497, 0.5839], ["O", 0.0479, 0.7233, 0.5355], ["O", 0.4638, 0.4521, 0.869], ["Mg", 0.9296, 0.0651, 0.5306], ["O", 0.1995, 0.3813, 0.6149], ["Mg", 0.4422, 0.2834, 0.8919], ["O", 0.3526, 0.6149, 0.6133], ["O", 0.5559, 0.6751, 0.7901], ["O", 0.451, 0.0432, 0.6851], ["Mg", 0.5593, 0.5938, 0.8471], ["O", 0.7021, 0.1905, 0.4643], ["Mg", 0.7026, 0.9597, 0.587], ["O", 0.5705, 0.1625, 0.7556], ["Mg", 0.1395, 0.2346, 0.5111], ["O", 0.4596, 0.3936, 0.7591], ["O", 0.6163, 0.6232, 0.4397], ["O", 0.249, 0.0033, 0.6208], ["O", 0.153, 0.1971, 0.6858], ["Al", 0.1642, 0.9462, 0.91], ["O", 0.9994, 0.5119, 0.5834], ["O", 0.7782, 0.2441, 0.9039], ["Al", 0.5148, 0.8358, 0.7859], ["O", 0.7035, 0.4846, 0.953], ["O", 0.1407, 0.3986, 0.5353], ["Mg", 0.1281, 0.6201, 0.8232], ["O", 0.8847, 0.8612, 0.991], ["Mg", 0.081, 0.3634, 0.8991], ["O", 0.7671, 0.7546, 0.4772], ["O", 0.258, 0.3214, 0.8832], ["Mg", 0.4837, 0.7479, 0.6016], ["O", 0.8051, 0.8144, 0.554], ["Al", 0.634, 0.1269, 0.5079], ["Al", 0.9913, 0.2135, 0.6679], ["O", 0.9601, 0.9705, 0.4764], ["O", 0.9483, 0.3001, 0.6255], ["O", 0.6751, 0.3571, 0.5926], ["O", 0.0319, 0.5113, 0.6838], ["O", 0.6984, 0.3433, 0.7009], ["Al", 0.0174, 0.8389, 0.8378], ["Al", 0.4129, 0.009, 0.6305], ["Al", 0.692, 0.7163, 0.5279], ["O", 0.3719, 0.3813, 0.9831], ["O", 0.2094, 0.7252, 0.4697], ["Al", 0.8474, 0.6139, 0.8788], ["Al", 0.2028, 0.0035, 0.5679], ["O", 0.432, 0.9403, 0.8188], ["O", 0.9441, 0.8617, 0.7882], ["Mg", 0.8863, 0.846, 0.9262], ["O", 0.7618, 0.7404, 0.902], ["Mg", 0.2186, 0.1702, 0.8445], ["O", 0.0336, 0.2042, 0.866], ["O", 0.1071, 0.1906, 0.785], ["O", 0.6044, 0.9632, 0.8952], ["O", 0.5647, 0.1731, 0.8479], ["O", 0.1713, 0.8033, 0.8233], ["Al", 0.8064, 0.0161, 0.6652], ["Mg", 0.9399, 0.1282, 0.9122], ["O", 0.2203, 0.886, 0.7042], ["O", 0.2643, 0.1404, 0.5455], ["Al", 0.4583, 0.9062, 0.5323], ["O", 0.8173, 0.5448, 0.7562], ["Mg", 0.3297, 0.8486, 0.8588], ["O", 0.4907, 0.7421, 0.8722], ["O", 0.461, 0.3735, 0.6678], ["O", 0.0238, 0.2496, 0.95], ["Mg", 0.8574, 0.4488, 0.701], ["Al", 0.101, 0.2604, 0.7361], ["O", 0.0035, 0.9353, 0.888], ["Al", 0.2851, 0.4934, 0.5847], ["O", 0.2674, 0.2997, 0.4707], ["O", 0.7983, 0.0297, 0.9503], ["Mg", 0.8058, 0.9701, 0.7777], ["O", 0.945, 0.2783, 0.7178], ["O", 0.2405, 0.5936, 0.5396], ["O", 0.1736, 0.5531, 0.8818], ["O", 0.5267, 0.0013, 0.4889], ["O", 0.2899, 0.601, 0.6995], ["O", 0.3909, 0.3941, 0.5586], ["O", 0.5185, 0.2199, 0.9477], ["O", 0.7519, 0.0837, 0.5433], ["Mg", 0.3109, 0.445, 0.5019], ["O", 0.4051, 0.8331, 0.652], ["Mg", 0.6722, 0.6541, 0.7445], ["Al", 0.0668, 0.55, 0.532], ["Al", 0.1559, 0.6583, 0.9252], ["O", 0.657, 0.9239, 0.8061], ["O", 0.2559, 0.0214, 0.8747], ["Al", 0.578, 0.0392, 0.7217], ["O", 0.7448, 0.0443, 0.7166], ["O", 0.8393, 0.1383, 0.8009], ["O", 0.0932, 0.6456, 0.758], ["O", 0.3671, 0.7835, 0.7561], ["O", 0.8627, 0.3673, 0.9872], ["O", 0.6158, 0.6672, 0.6321], ["Al", 0.789, 0.4586, 0.8022], ["Mg", 0.4156, 0.6103, 0.754], ["O", 0.3802, 0.8712, 0.4468], ["O", 0.5628, 0.7579, 0.9576], ["O", 0.2118, 0.5595, 0.9639], ["O", 0.2218, 0.7956, 0.9098], ["Mg", 0.7385, 0.2376, 0.8424], ["O", 0.007, 0.5381, 0.4799], ["Mg", 0.1907, 0.809, 0.7612], ["O", 0.4767, 0.4682, 0.4793], ["O", 0.425, 0.1789, 0.6149], ["Al", 0.6035, 0.7989, 0.9058], ["O", 0.282, 0.5118, 0.8092], ["O", 0.9701, 0.6882, 0.8527], ["Mg", 0.4483, 0.5657, 0.6623], ["O", 0.684, 0.5637, 0.5422], ["O", 0.3709, 0.8823, 0.987], ["Mg", 0.7538, 0.2222, 0.7462], ["O", 0.6725, 0.3427, 0.7969], ["O", 0.8369, 0.5931, 0.6443], ["Mg", 0.6521, 0.1141, 0.925], ["Al", 0.3105, 0.3772, 0.7798], ["Al", 0.2068, 0.7462, 0.5236], ["O", 0.0177, 0.7168, 0.952], ["O", 0.9195, 0.4801, 0.904], ["Al", 0.3915, 0.8767, 0.7074], ["Al", 0.5199, 0.2609, 0.7959], ["Al", 0.813, 0.3863, 0.9289], ["O", 0.0719, 0.7255, 0.6305], ["O", 0.7226, 0.1139, 0.6305], ["O", 0.3564, 0.2484, 0.8085], ["Mg", 0.9691, 0.8169, 0.5883], ["O", 0.53, 0.2244, 0.5308], ["O", 0.789, 0.8753, 0.637], ["O", 0.5466, 0.8854, 0.7316], ["Mg", 0.808, 0.2321, 0.5876], ["O", 0.8679, 0.3662, 0.4464], ["O", 0.048, 0.9656, 0.5635], ["Al", 0.5534, 0.4049, 0.713], ["O", 0.1669, 0.008, 0.9613], ["O", 0.5051, 0.9556, 0.5847], ["O", 0.2935, 0.8783, 0.5407], ["Al", 0.3971, 0.2275, 0.5617], ["O", 0.1185, 0.1342, 0.45], ["Al", 0.9971, 0.5832, 0.6351], ["Al", 0.9744, 0.2216, 0.815], ["Al", 0.7489, 0.7283, 0.6591], ["Mg", 0.7166, 0.5301, 0.6014], ["Mg", 0.9204, 0.706, 0.7531], ["Mg", 0.5754, 0.4135, 0.5364], ["Mg", 0.922, 0.8082, 0.5014], ["Al", 0.1516, 0.5421, 0.7193], ["O", 0.9159, 0.37, 0.8144], ["Mg", 0.2426, 0.7354, 0.6541], ["O", 0.7381, 0.5464, 0.8452], ["O", 0.9639, 0.0546, 0.6654], ["O", 0.5398, 0.7704, 0.5366], ["O", 0.9863, 0.2258, 0.5496], ["Al", 0.5622, 0.0039, 0.8425], ["O", 0.5522, 0.5667, 0.712], ["Mg", 0.3065, 0.2809, 0.6531]]}, "definitions": "The barrier for holes is the channel's valence edge less the insulator's, and that for electrons is the insulator's conduction edge less the channel's. By our own rule, the glass's valence edge passes over one filled level for every 20 anions, which in oxides usually puts it 0.2 to 0.7 eV under the highest, and with nitrogen can put it further. Its conduction edge passes over up to as many empty levels that are spread over fewer than ten atoms.", "run_times": ["r²SCAN and HSE06 on the channel's crystal in our DFT code (8 atoms): 26 s on 16 vCPUs (Intel Xeon).", "melt, quench and vibrations of the glass with PET-MAD, 6 runs (126 atoms): 1,269 to 2,663 s each on 4 vCPUs (AMD EPYC, Intel Xeon).", "r²SCAN relaxation of the glass in our DFT code, 6 runs (126 atoms): 90 to 244 s each on 16 vCPUs (AMD EPYC, Intel Xeon).", "levels of the glass in our DFT code, once with HSE06 and twice with dielectric-dependent PBE0, 6 runs (126 atoms): 185 to 324 s each on 16 vCPUs (AMD EPYC).", "melt and quench of the insulator on the channel with PET-MAD, 10 runs (248 atoms): 1,133 to 1,748 s each on 16 vCPUs (AMD EPYC).", "r²SCAN relaxation of the stack in our DFT code, 10 runs (248 atoms): 90 to 216 s each on 16 vCPUs (AMD EPYC, Intel Xeon)."]}